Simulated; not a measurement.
{"formula": "Zr3TiCu2", "space_group": "P4mm", "property": "electric field gradients and quadrupole couplings", "method": {"name": "r²SCAN", "program": "dft", "known_error": "In our tests on 74 crystals, 83 quadrupole couplings of various elements lay typically 10% from the measured ones, and within 25% four times in five, though small ones can be far off."}, "notes": ["The gradients are for atoms at rest. Vzz is the tensor's principal value of largest size. A coupling is the size of eQVzz/h, for the isotope's tabulated quadrupole moment Q (Stone, IAEA, INDC(NDS)-0833, 2021). A site's number counts its element's sites in the structure's order."], "caution": "Some of these results are doubtful; see the notes after them.", "structure": {"cell": {"a": 3.149, "c": 11.044}, "sites": [["Zr", "1a", 0, 0, 0], ["Zr", "1a", 0, 0, 0.3218], ["Zr", "1b", 0.5, 0.5, 0.5228], ["Ti", "1b", 0.5, 0.5, 0.8218], ["Cu", "1a", 0, 0, 0.6946], ["Cu", "1b", 0.5, 0.5, 0.1614]], "relaxed_in": "r²SCAN", "starting_structure": "a calculated one from the Materials Project"}, "values": {"sites": {"Zr1": {"Vzz_1e21_V_per_m2": -1.74, "asymmetry": 0.0, "isotope": "91Zr", "quadrupole_coupling_size_MHz": 7.42, "highest_NQR_line_MHz": 2.23}, "Zr2": {"Vzz_1e21_V_per_m2": -2.98, "asymmetry": 0.0, "isotope": "91Zr", "quadrupole_coupling_size_MHz": 12.7, "highest_NQR_line_MHz": 3.8}, "Zr3": {"Vzz_1e21_V_per_m2": -3.26, "asymmetry": 0.0, "isotope": "91Zr", "quadrupole_coupling_size_MHz": 13.9, "highest_NQR_line_MHz": 4.16}, "Ti": {"Vzz_1e21_V_per_m2": 1.23, "asymmetry": 0.0, "isotope": "49Ti", "quadrupole_coupling_size_MHz": 7.36, "highest_NQR_line_MHz": 1.58}, "Cu1": {"Vzz_1e21_V_per_m2": -4.27, "asymmetry": 0.0, "Vzz_axis": "along c", "isotope": "63Cu", "quadrupole_coupling_size_MHz": 22.7, "highest_NQR_line_MHz": 11.4}, "Cu2": {"Vzz_1e21_V_per_m2": -2.84, "asymmetry": 0.0, "Vzz_axis": "along c", "isotope": "63Cu", "quadrupole_coupling_size_MHz": 15.1, "highest_NQR_line_MHz": 7.56}}}, "ground_state": {"method": "r²SCAN", "program": "dft", "energy_above_hull_meV_per_atom": 15, "magnetic_order": "none"}, "notes_on_the_results": {"notes": ["By Löwdin's projections, Cu1's d orbitals hold 9.66 electrons, and dxy + dx²−y² − (dxz + dyz)/2 − dz² is −0.02, with z along the axis of Vzz; Cu2's d orbitals hold 9.68 electrons, and dxy + dx²−y² − (dxz + dyz)/2 − dz² is −0.02, with z along the axis of Vzz. These counts move charge from anions to cations, so they compare only between sites with like neighbours, and to about 0.03 electron. A positive imbalance makes Vzz more positive, but uneven p orbitals, which aren't counted, often outweigh it.", "At Zr1, Zr2, Zr3 and Ti, a coarser mesh of k-points may change the gradient by up to a quarter, or by 0.04 × 10²¹ V/m² where it is small."]}, "run_times": {"this_property": ["r²SCAN single point with electric field gradients (6 atoms, 3,380 k-points): 22 s on 16 vCPUs (AMD EPYC).", "r²SCAN single point with electric field gradients (6 atoms, 1,568 k-points): 58 s on 4 vCPUs (Intel Xeon).", "r²SCAN single point (6 atoms, 768 k-points): 27 s on 4 vCPUs (AMD EPYC).", "Together these used 12 vCPU-minutes."]}}